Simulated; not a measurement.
{"formula": "CuInO2", "space_group": "P6_3/mmc", "property": "point defect", "of": {"defect": "O vacancy"}, "method": {"name": "DD-RSH-CAM supercell at one k-point, with the atoms held where r²SCAN left them after a search in PBEsol, and corrected for its size", "program": "VASP 6.6.1, with our DFT code for the band gap and the permittivities, and pydefect 0.10.1 for the correction", "known_error": "Seven anion vacancies' levels were 0.2 eV from measured ones on average."}, "notes": ["Charges from +2 to 0 were calculated, in a supercell of 72 atoms whose images lie 9.9 Å apart. There, at one mean-value k-point, away from Γ, VASP relaxed six defect structures with PBEsol, and then, with r²SCAN, the best at each charge that the defect held. A relaxation stops, often at its first step in the second functional, once it is predicted to gain under 4 meV more in the first or 8 meV in the second, and that gain is counted. One that runs out of steps may have up to 50 meV left. The size correction (after Kumagai and Oba) uses a static permittivity of 6.7 to 9.0 by axis.", "The remaining notes are on the crystal's structure and ground state.", "r²SCAN binds monovalent Cu in oxides too weakly against divalent Cu and the metal, by about 0.1 eV for each Cu atom in our test against measurement. So it makes Cu₂O unstable against CuO and Cu, though the real one is stable.", "r²SCAN puts Cu's and Ag's filled d levels too high, so such a compound's gap is typically 0.8 to 1.5 eV too narrow, and can close."], "caution": "Some of these results are doubtful; see the notes after them.", "structure": {"cell": {"a": 3.307, "c": 11.545}, "sites": [["Cu", "2c", "1/3", "2/3", 0.25], ["In", "2a", 0, 0, 0], ["O", "4f", "1/3", "2/3", 0.0916]], "relaxed_in": "r²SCAN", "starting_structure": "a calculated one from the Open Quantum Materials Database"}, "values": {"host_band_gap_eV": 2.5, "stable_charges": [0], "further_charges_may_be_stable": true, "transition_levels": []}, "ground_state": {"method": "r²SCAN", "program": "our DFT code", "energy_above_hull_meV_per_atom": 21, "magnetic_order": "none"}, "notes_on_the_results": {"notes": ["VASP then ran DD-RSH-CAM on one of the defect's structures and on the perfect cell, with the atoms held. Those are the states that were stable in r²SCAN or might become so, and the hybrid hasn't tested any other charge. The valence-band top is the perfect cell's highest level, moved by r²SCAN's step from its k-point to the true top, and the gap of 2.5 eV is DD-RSH-CAM's by our DFT code. DD-RSH-CAM's share of exact exchange falls from 100% at short range to 20% at long range, which is the inverse of the crystal's electronic permittivity, and is half way between at 0.4 Å. In our tests DD-RSH-CAM gives Cu₂O its measured gap, but makes those of CuCl, CuBr and CuI 0.5 to 0.8 eV too wide.", "The defect is neutral at every Fermi level, with no level found in the gap. No positive state was found to be stable in the gap. No negative state was found to be stable in the gap.", "Counting from the valence-band top, the study from r²SCAN's energies, in HSE06's gap of 1.7 eV, has no level in the gap.", "At a charge of 0, its nearest Cu (at first 1.83 Å away) moves about 0.4 Å inwards, and its 3 nearest In (at first 2.18 Å away) move about 0.1 Å inwards.", "No run was made at a negative charge, since the search stops where PBEsol shows no level of the defect's own for more electrons, so such a state isn't ruled out."]}, "run_times": {"this_property": ["Our DFT code, r²SCAN DFPT permittivity and Born charges with their ground state (8 atoms, 300 k-points, further k-points of its own for the field's response): 20 s on 16 vCPUs (AMD EPYC).", "Our DFT code, RPA@r²SCAN dielectric matrix at one q-point with its ground state (8 atoms, 9 k-points, 982 empty bands, 150 eV screening cutoff): 11 s on 16 vCPUs (AMD EPYC).", "Our DFT code, DD-RSH-CAM single point (8 atoms, 192 k-points): 27 s on 16 vCPUs (AMD EPYC).", "Our DFT code, DD-RSH-CAM's screened stand-in single point with band energies (8 atoms, 192 k-points, bands at 2 k-points): 37 s on 16 vCPUs (AMD EPYC).", "Our DFT code, r²SCAN single point (8 atoms, 98 k-points): 5 s on 4 vCPUs (AMD EPYC).", "Our DFT code, HSE06 single point with band energies (8 atoms, 192 k-points, bands at 2 k-points): 37 s on 16 vCPUs (AMD EPYC).", "Our DFT code, r²SCAN single point with band energies (8 atoms, 243 k-points, bands at 4 k-points): 5 s on 4 vCPUs (AMD EPYC).", "Our DFT code, r²SCAN DFPT Γ-point phonons, permittivity and Born charges with their ground state (8 atoms, 300 k-points, further k-points of its own for the field's response): 36 s on 16 vCPUs (AMD EPYC).", "pydefect, finite-size charge corrections, 3 runs: 2 s each on 4 vCPUs (AMD EPYC), summing to 6 s.", "Its runs, timed or not, include those on the perfect crystal, and the semilocal search for the defect's structures."]}}